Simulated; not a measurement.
{"formula": "BaLaCl4", "space_group": "C2/c", "property": "Bader charges", "method": {"name": "r²SCAN+rVV10, with Bader's analysis of the density", "program": "our DFT code", "known_error": "In our tests on over 100 crystals, our DFT code's and VASP's mean charges of an element differed by 0.01 e in the median, and by about 0.3 e at most, in perchlorates, where our DFT code's match a calculation with all the electrons."}, "notes": ["A Bader charge is not an oxidation state: in a salt it's usually smaller, and in an alloy it also counts how the atoms share the space.", "Our own script averages the atoms' charges, and gives any maximum of the density on a bond between two like atoms of a non-metal or metalloid to those atoms.", "Electrons between the atoms, as in an electride, count as an atom's unless the density has a maximum there."], "caution": "The crystal's structure or ground state is in some doubt; see the notes after the results.", "structure": {"cell": {"a": 9.337, "b": 13.278, "c": 6.838, "beta": 123.4}, "sites": [["Ba", "4e", 0, 0.1367, 0.25], ["La", "4e", 0, 0.5044, 0.25], ["Cl", "8f", 0.1139, 0.3266, 0.5762], ["Cl", "8f", 0.2032, 0.0604, 0.7714]], "relaxed_in": "r²SCAN+rVV10", "starting_structure": "a calculated one from the Open Quantum Materials Database"}, "values": {"mean_charges_e": {"Ba": 1.61, "La": 1.56, "Cl": -0.79}, "mean_basin_volumes_Å3": {"Ba": 26.3, "La": 21.9, "Cl": 31.0}}, "ground_state": {"method": "r²SCAN+rVV10", "program": "our DFT code", "energy_above_hull_meV_per_atom": 24, "magnetic_order": "none"}, "notes_on_the_results": {"notes": ["The basins leave out 3% of the cell, where the density is under 0.001 electrons per bohr³.", "The remaining notes are on the crystal's structure and ground state.", "The ground state's bands, in r²SCAN+rVV10, touch or overlap only slightly, and that functional can close a real gap."]}, "run_times": {"this_property": ["Our DFT code, r²SCAN+rVV10 single point with Bader charges (12 atoms, 288 k-points): 25 s on 16 vCPUs (Intel Xeon)."]}}